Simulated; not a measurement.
{"material": "amorphous SiO₂/largely crystalline HfO₂ with an oxide layer of 50% Ge and 50% Li, at 3.6×10¹⁴ cations/cm²", "family": "thinner and thicker dipole layers between amorphous silica and largely crystalline hafnia", "design": {"dopant": "Li", "codopant": "Ge", "share": 50, "cations": 4}, "added_cations_1e14_per_cm2": {"Ge": 1.81, "Li": 1.81}, "method": "Learned potentials made this structure. NEP89 quenched the two films, and PET-MAD relaxed them, and then, with every mass set to 25 u, melted the middle of the stack at 5000 K, held it at 3200 K for 4.5 ps, cooled it to 1400 K in 9 ps and then to 100 K, and relaxed it. r²SCAN at 500 eV (PAW, Γ point, dipole correction) then relaxed it for up to 12 steps, towards 0.12 eV/Å. Atoms tagged 0 stayed where the potentials put them, and those tagged 2 moved as one body. The undoped stacks' and crystalline oxides' values were calculated beforehand in the DFT code, with the same PAW files. A threshold shift is the vacuum step of a blank, which is the same stack with a layer of HfO₂, less this stack's. The blank's layer has as many cations as this one. What HSE06 adds to the blank is taken from a blank with eight. No cell was tested for whether bonds still join the silica to the hafnia.", "check_against_measurements": "At this dose the method failed its check. With La, Al and Y, mean shifts from the blank were 0.165 V off, where predicting no shift gives 0.166, though the three came out in the measured order. From the stack with no layer, which wasn't the check's zero, they were 0.05 V off. The measured values were interpolated or scaled from other doses, and the other elements and quantities are unchecked at this one. No measured shift was compared for Ge. No measured shift was compared for Li.", "limits": "There is no silicon channel, gate metal or fixed charge, and the layer was put at the interface by hand. The potentials have no explicit long-range electrostatics. PET-MAD's energies favour large dipoles more than r²SCAN's do, so it probably exaggerates differences between layers. The slab's free faces can set its gap. The melt's height is fixed by an assumed volume for each oxide, which the added thickness mostly repeats.", "note": "This is one small glass. Its step scatters from glass to glass by 0.6 to 1.2 V, depending on the layer, so only the mean of many is a prediction. A state's shares are as the DFT code divides it among the atoms, and another division would give other shares.", "zero_of_the_shifts": "The blank only adds HfO₂ to HfO₂, which should shift nothing, yet its vacuum step lies 0.21 ± 0.05 V from that of the stack with no layer, for an unknown cause. So the zero of these shifts is unsure by about that much, and those from the blank were mostly more negative than the measured ones.", "threshold_shift_of_all_cells_V": {"mean": -0.476, "standard_error": 0.076, "cells": 126, "mean_from_the_stack_with_no_layer": -0.257}, "r2SCAN": {"vacuum_step_hafnia_less_silica_eV": -1.277, "slab_gap_eV": 4.021, "highest_filled_state_shares": {"Si": 0.03, "O": 0.93, "Hf": 0.02, "Li": 0.02, "Ge": 0.0}, "lowest_empty_state_shares": {"Si": 0.01, "O": 0.45, "Hf": 0.49, "Li": 0.0, "Ge": 0.05}, "threshold_shift_V": -0.544, "largest_force_left_eV_per_angstrom": 0.077, "dopants": {"Ge": {"effective_coordination_number": 4.41, "oxygen_bond_angstrom": 1.789, "share_of_its_oxygens_on_Si": 0.56, "share_of_its_oxygens_on_Hf": 0.56}, "Li": {"effective_coordination_number": 3.55, "oxygen_bond_angstrom": 1.964, "share_of_its_oxygens_on_Si": 0.33, "share_of_its_oxygens_on_Hf": 0.83}}, "Si_O_Si_bridges": 43, "oxygens_on_one_Si": 10, "O_O_bonds": 0}, "structure_from_the_learned_potentials": {"cell_angstrom": [10.5, 10.5, 27.0], "elements": "Si Si Si O O O O O Si O O O O O O O O O Si O Si O O O Si O O O O O Si O Si O O Si Si O Si Si Si O O O Si O O O Si O O Si O Si Si O O O O O O O O Si O O O Si Si O Si Si Hf O O Hf Hf O Hf O O O O O O Hf O Hf O Hf Hf O O Hf Hf O O O O Hf O O Hf O O O O Hf Hf Hf O Hf O O O O O Hf O O O O O Hf O Hf Hf O Hf O O O Hf O Hf O O O O O Hf O O O O Li Li Ge O Ge O O O", "tags": "101000110010010110110100101010110101100011110110011011010001100101011000122122212221121222221212122211121121112211112121112121221111222221211121111111111", "positions_angstrom": [[4.428, 8.558, 11.185], [5.356, 6.507, 5.655], [5.544, 1.686, 9.035], [4.18, 5.397, 5.494], [1.628, 4.806, 5.422], [1.114, 8.47, 7.589], [4.739, 2.603, 10.077], [8.233, 6.204, 16.32], [8.049, 5.33, 5.867], [6.78, 2.412, 8.32], [9.68, 2.027, 13.145], [6.089, 2.103, 5.803], [2.906, 4.525, 7.718], [4.109, 1.192, 13.35], [0.042, 10.028, 5.79], [10.177, 4.195, 11.705], [4.024, 7.211, 12.051], [6.75, 5.894, 5.062], [2.811, 5.586, 8.963], [5.414, 9.388, 12.143], [1.043, 8.726, 5.997], [5.114, 8.167, 9.729], [2.514, 9.02, 5.437], [9.442, 9.755, 8.123], [0.363, 1.733, 9.265], [4.476, 9.098, 7.341], [1.532, 0.89, 9.996], [7.927, 3.803, 6.375], [0.773, 10.492, 12.293], [8.487, 1.21, 6.572], [0.184, 4.553, 10.185], [0.807, 3.236, 9.528], [0.017, 8.71, 8.747], [8.091, 4.336, 13.348], [3.513, 2.834, 5.781], [9.768, 0.414, 12.755], [8.958, 3.317, 12.392], [0.571, 7.324, 5.336], [4.574, 1.642, 6.154], [4.758, 7.742, 8.175], [4.024, 2.756, 13.711], [8.587, 0.109, 11.663], [6.551, 0.713, 9.974], [6.86, 0.75, 14.252], [0.358, 5.767, 5.775], [9.312, 1.482, 9.675], [0.663, 8.991, 10.173], [5.62, 6.753, 7.238], [9.351, 6.058, 8.301], [1.386, 5.633, 9.836], [9.271, 4.942, 9.455], [4.083, 9.208, 5.76], [3.885, 5.068, 10.054], [4.179, 6.918, 13.652], [9.804, 0.37, 6.994], [9.59, 7.434, 9.058], [4.896, 7.964, 5.036], [0.142, 5.61, 7.396], [4.504, 1.344, 7.759], [7.868, 2.63, 11.389], [3.692, 3.582, 12.318], [0.369, 1.413, 7.699], [4.37, 0.25, 5.336], [4.545, 3.937, 10.982], [9.456, 5.36, 5.04], [2.962, 6.169, 14.404], [3.315, 7.041, 8.341], [1.574, 10.078, 10.932], [7.997, 1.2, 10.603], [8.207, 6.273, 7.187], [3.06, 4.377, 6.095], [7.349, 2.369, 6.783], [6.588, 7.436, 16.482], [9.925, 5.145, 21.908], [6.429, 7.952, 21.964], [8.306, 10.044, 17.951], [1.179, 9.103, 21.532], [9.927, 10.395, 21.909], [8.176, 3.852, 21.537], [6.515, 1.101, 18.169], [1.177, 7.633, 20.142], [1.176, 5.109, 19.95], [2.926, 5.145, 21.904], [4.964, 0.709, 16.028], [8.276, 0.732, 16.254], [2.927, 1.269, 20.434], [9.85, 3.692, 18.203], [8.179, 9.102, 21.537], [6.424, 2.702, 21.964], [6.426, 1.266, 20.439], [1.176, 3.853, 21.532], [8.175, 2.381, 20.15], [6.077, 3.753, 17.324], [2.928, 6.519, 20.434], [8.111, 4.759, 17.762], [4.685, 10.358, 19.951], [6.392, 8.988, 17.748], [2.928, 7.955, 21.959], [4.682, 5.109, 19.952], [4.677, 3.853, 21.534], [0.854, 3.54, 16.214], [2.831, 6.35, 18.192], [1.376, 10.068, 17.714], [8.178, 7.632, 20.148], [3.061, 9.473, 11.047], [10.05, 8.946, 18.181], [8.176, 5.106, 19.954], [2.788, 7.325, 16.208], [10.038, 7.453, 16.77], [5.121, 10.126, 13.953], [4.68, 7.633, 20.146], [9.925, 1.267, 20.437], [9.785, 1.005, 18.358], [5.628, 3.258, 14.206], [4.772, 6.526, 16.458], [3.297, 9.014, 17.356], [8.176, 10.357, 19.954], [6.554, 2.072, 16.189], [6.426, 5.143, 21.911], [0.966, 0.879, 16.375], [5.939, 4.547, 11.565], [3.012, 3.823, 17.779], [1.175, 10.358, 19.95], [9.979, 2.251, 16.725], [9.93, 7.954, 21.96], [4.689, 10.368, 17.827], [4.681, 9.103, 21.535], [1.175, 2.382, 20.143], [1.185, 4.752, 17.813], [8.247, 3.274, 16.23], [6.526, 6.185, 18.302], [9.904, 6.206, 18.32], [6.428, 6.516, 20.438], [4.678, 2.383, 20.145], [9.926, 6.518, 20.436], [6.428, 10.393, 21.913], [2.928, 10.395, 21.903], [6.59, 8.777, 14.813], [2.925, 2.705, 21.958], [1.145, 8.587, 16.22], [4.57, 5.022, 17.872], [2.971, 0.891, 18.319], [9.927, 2.704, 21.961], [4.052, 8.36, 14.504], [5.662, 6.124, 13.871], [1.902, 4.547, 14.84], [2.486, 2.357, 16.425], [7.956, 9.96, 14.903], [8.508, 8.736, 16.24], [6.351, 4.603, 13.261], [9.448, 9.942, 14.012], [1.072, 6.106, 16.273], [3.09, 3.152, 14.884]]}, "structure_after_r2SCAN": {"cell_angstrom": [10.5, 10.5, 27.0], "elements": "Si Si Si O O O O O Si O O O O O O O O O Si O Si O O O Si O O O O O Si O Si O O Si Si O Si Si Si O O O Si O O O Si O O Si O Si Si O O O O O O O O Si O O O Si Si O Si Si Hf O O Hf Hf O Hf O O O O O O Hf O Hf O Hf Hf O O Hf Hf O O O O Hf O O Hf O O O O Hf Hf Hf O Hf O O O O O Hf O O O O O Hf O Hf Hf O Hf O O O Hf O Hf O O O O O Hf O O O O Li Li Ge O Ge O O O", "tags": "101000110010010110110100101010110101100011110110011011010001100101011000122122212221121222221212122211121121112211112121112121221111222221211121111111111", "positions_angstrom": [[4.5, 8.562, 11.134], [5.356, 6.507, 5.655], [5.561, 1.669, 9.034], [4.18, 5.397, 5.494], [1.628, 4.806, 5.422], [1.114, 8.47, 7.589], [4.767, 2.586, 10.076], [8.392, 6.143, 16.196], [8.049, 5.33, 5.867], [6.78, 2.412, 8.32], [9.769, 2.012, 13.126], [6.089, 2.103, 5.803], [2.906, 4.525, 7.718], [4.244, 1.204, 13.253], [0.042, 10.028, 5.79], [10.261, 4.16, 11.677], [4.116, 7.209, 11.981], [6.75, 5.894, 5.062], [2.838, 5.583, 8.959], [5.488, 9.401, 12.072], [1.043, 8.726, 5.997], [5.185, 8.164, 9.691], [2.514, 9.02, 5.437], [9.442, 9.755, 8.123], [0.408, 1.742, 9.251], [4.476, 9.098, 7.341], [1.599, 0.898, 9.942], [7.927, 3.803, 6.375], [0.889, 10.524, 12.248], [8.487, 1.21, 6.572], [0.229, 4.553, 10.16], [0.85, 3.249, 9.48], [0.017, 8.71, 8.747], [8.201, 4.362, 13.285], [3.513, 2.834, 5.781], [9.877, 0.405, 12.704], [9.044, 3.297, 12.366], [0.571, 7.324, 5.336], [4.574, 1.642, 6.154], [4.758, 7.742, 8.175], [4.17, 2.759, 13.645], [8.68, 0.092, 11.63], [6.598, 0.709, 9.965], [7.001, 0.721, 14.14], [0.358, 5.767, 5.775], [9.363, 1.497, 9.68], [0.677, 9.016, 10.16], [5.62, 6.753, 7.238], [9.351, 6.058, 8.301], [1.426, 5.638, 9.836], [9.3, 4.939, 9.456], [4.083, 9.208, 5.76], [3.947, 5.07, 10.013], [4.317, 6.915, 13.569], [9.804, 0.37, 6.994], [9.594, 7.433, 9.06], [4.896, 7.964, 5.036], [0.142, 5.61, 7.396], [4.504, 1.344, 7.759], [7.925, 2.607, 11.399], [3.8, 3.632, 12.295], [0.369, 1.413, 7.699], [4.37, 0.25, 5.336], [4.621, 3.951, 10.937], [9.456, 5.36, 5.04], [3.12, 6.141, 14.314], [3.315, 7.041, 8.341], [1.647, 10.085, 10.875], [8.048, 1.185, 10.597], [8.207, 6.273, 7.187], [3.06, 4.377, 6.095], [7.349, 2.369, 6.783], [6.748, 7.369, 16.353], [10.095, 5.059, 21.777], [6.598, 7.866, 21.833], [8.477, 9.96, 17.828], [1.348, 9.017, 21.402], [10.097, 10.309, 21.778], [8.346, 3.766, 21.406], [6.669, 1.036, 18.053], [1.347, 7.547, 20.011], [1.345, 5.023, 19.819], [3.096, 5.059, 21.773], [5.107, 0.657, 15.917], [8.412, 0.665, 16.147], [3.097, 1.183, 20.303], [10.023, 3.605, 18.094], [8.349, 9.016, 21.406], [6.594, 2.616, 21.834], [6.596, 1.18, 20.308], [1.346, 3.767, 21.401], [8.344, 2.296, 20.02], [6.232, 3.691, 17.207], [3.098, 6.433, 20.303], [8.287, 4.701, 17.638], [4.855, 10.272, 19.82], [6.558, 8.922, 17.624], [3.098, 7.869, 21.828], [4.852, 5.023, 19.821], [4.847, 3.767, 21.403], [0.995, 3.493, 16.077], [2.999, 6.287, 18.074], [1.525, 10.024, 17.587], [8.347, 7.546, 20.017], [3.123, 9.454, 10.962], [10.205, 8.854, 18.068], [8.346, 5.02, 19.823], [2.948, 7.274, 16.113], [10.202, 7.394, 16.641], [5.236, 10.138, 13.89], [4.849, 7.547, 20.015], [10.094, 1.181, 20.306], [9.969, 0.91, 18.219], [5.771, 3.255, 14.095], [4.938, 6.469, 16.346], [3.461, 8.95, 17.254], [8.346, 10.271, 19.823], [6.703, 2.011, 16.104], [6.596, 5.057, 21.78], [1.134, 0.828, 16.244], [6.041, 4.555, 11.462], [3.164, 3.768, 17.67], [1.345, 10.272, 19.819], [10.138, 2.196, 16.6], [10.1, 7.868, 21.829], [4.847, 10.289, 17.712], [4.85, 9.017, 21.404], [1.344, 2.296, 20.012], [1.342, 4.687, 17.684], [8.4, 3.211, 16.128], [6.7, 6.112, 18.172], [10.062, 6.122, 18.182], [6.598, 6.43, 20.307], [4.847, 2.298, 20.014], [10.096, 6.432, 20.305], [6.597, 10.307, 21.782], [3.098, 10.31, 21.772], [6.715, 8.753, 14.717], [3.095, 2.619, 21.827], [1.309, 8.541, 16.113], [4.73, 4.954, 17.744], [3.135, 0.824, 18.192], [10.097, 2.618, 21.83], [4.194, 8.348, 14.424], [5.809, 6.139, 13.761], [2.052, 4.509, 14.717], [2.629, 2.294, 16.326], [8.082, 9.915, 14.803], [8.663, 8.67, 16.113], [6.466, 4.609, 13.153], [9.586, 9.904, 13.938], [1.238, 6.056, 16.155], [3.274, 3.138, 14.852]]}, "run_times": ["melt and quench of 2 cells with the learned potential PET-MAD, 64 runs (153 atoms): 1,897 to 5,195 s each on 4 vCPUs (AMD EPYC, Intel Xeon).", "r²SCAN relaxation, 127 runs (153 atoms): 91 to 842 s each on 16 vCPUs (AMD EPYC, Intel Xeon).", "HSE06 single point, 4 runs (153 atoms): 380 to 517 s each on 16 vCPUs (AMD EPYC)."]}